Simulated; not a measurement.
{"formula": "NiRh3B3", "space_group": "R-3", "property": "Bader charges", "method": {"name": "r²SCAN, with Bader's analysis of the density", "program": "our DFT code", "known_error": "In our tests on over 100 crystals, our DFT code's and VASP's mean charges of an element differed by 0.01 e in the median, and by about 0.3 e at most, in perchlorates, where our DFT code's match a calculation with all the electrons."}, "notes": ["A Bader charge is not an oxidation state: in a salt it's usually smaller, and in an alloy it also counts how the atoms share the space.", "Our own script averages the atoms' charges, and gives any maximum of the density on a bond between two like atoms of a non-metal or metalloid to those atoms.", "Electrons between the atoms, as in an electride, count as an atom's unless the density has a maximum there."], "structure": {"cell": {"a": 6.433, "c": 12.094}, "sites": [["Ni", "6c", 0, 0, 0.1944], ["Rh", "18f", 0.0371, 0.2807, 0.5952], ["B", "18f", 0.0157, 0.5957, 0.5653]], "relaxed_in": "r²SCAN", "starting_structure": "a calculated one from the Alexandria database"}, "values": {"mean_charges_e": {"Ni": 0.21, "Rh": -0.13, "B": 0.06}, "mean_basin_volumes_Å3": {"Ni": 9.6, "Rh": 14.2, "B": 6.7}}, "ground_state": {"method": "r²SCAN", "program": "our DFT code", "energy_above_hull_meV_per_atom": 45, "magnetic_order": "none"}, "run_times": {"this_property": ["Our DFT code, r²SCAN single point with Bader charges (14 atoms, 640 k-points): 13 s on 16 vCPUs (AMD EPYC)."]}}